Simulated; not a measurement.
{"formula": "Ca2NiZn7", "space_group": "P-4m2", "property": "orbital make-up of the electronic states", "method": {"name": "r²SCAN, with Löwdin's projections of the states", "program": "our DFT code", "known_error": "In our tests on 61 crystals, our DFT code and VASP agreed within 0.05 eV on a centre and 1 point on a share nine times in ten, but another choice of orbitals often changes a share by 10 to 60% of itself, and typically moves a centre by 0.1 eV, or by 0.3 for an early metal's d and 0.7 for a metal's p."}, "notes": ["Our DFT code projects the states on free atoms' orbitals, made orthogonal by Löwdin's method, and our own script averages over energy, so counts and shares are approximate.", "A shell's centre is the mean energy of the middle 80% of its filled states, over all its element's atoms, and its marks are the means around their 10% and 90% points. Its count includes its share of the bonds, so a formally empty shell has one too.", "In our tests against measurement (in arXiv:1505.05245 and arXiv:2007.11150), r²SCAN put the d states of Zn and Cd 1.6 to 3.2 eV too high.", "Energies are from the Fermi level, and states are counted down to −12 eV, or −17 for Zn 3d. A shell may have gaps between its marks, so its centre is a mean and needn't be a level. Weight in a distant band can pull a mark far out, and the centre too.", "Densities of states are of both spins, and are converged to about 5%, except beside narrow peaks and in dips. Those at the Fermi level are averaged over about 0.1 eV, so beside a steep edge they take in its tail.", "The empty d shell of Ca is projected on for the shares, and not for the counts.", "The d shell of Ca is wide enough to take in part of the neighbours' states, so its weight at the Fermi level can be too high."], "caution": "Some of these results are doubtful; see the notes after them.", "structure": {"cell": {"a": 4.043, "c": 10.911}, "sites": [["Ca", "2g", 0, 0.5, 0.2449], ["Ni", "1a", 0, 0, 0], ["Zn", "1b", 0.5, 0.5, 0], ["Zn", "1c", 0.5, 0.5, 0.5], ["Zn", "1d", 0, 0, 0.5], ["Zn", "2g", 0, 0.5, 0.6426], ["Zn", "2g", 0, 0.5, 0.872]], "relaxed_in": "r²SCAN", "starting_structure": "a calculated one from the Alexandria database"}, "values": {"filled_shells": {"Ni 3d": {"electrons_per_atom": 9.1, "centre_eV": -1.47, "lower_mark_eV": -2.3, "upper_mark_eV": -0.7}, "Zn 3d": {"electrons_per_atom": 10.0, "centre_eV": -7.49, "lower_mark_eV": -8.0, "upper_mark_eV": -7.0}}, "states_at_the_fermi_level_per_eV_per_atom": 0.47, "mean_states_per_eV_per_atom_in_ranges_from_the_fermi_level": {"−1.5 to 0 eV": 0.65, "−0.3 to 0 eV": 0.44, "0 to 0.3 eV": 0.47, "0 to 1.5 eV": 0.43}, "shares_at_the_fermi_level_percent": {"Ca 3d": 26, "Ni 3d": 14, "Zn 3d": 1, "the rest": 60}, "states_at_the_fermi_level_per_eV_per_atom_of_its_element": {"Ca 3d": 0.6, "Ni 3d": 0.63, "Zn 3d": 0.007}}, "ground_state": {"method": "r²SCAN", "program": "our DFT code", "energy_above_hull_meV_per_atom": 80, "magnetic_order": "none"}, "notes_on_the_results": {"notes": ["Within 1.5 eV of the Fermi level the density of states, per eV and atom and averaged over about 0.1 eV, is highest (1.39) at the lower end of that range. Within 1.5 eV of the Fermi level it is lowest (0.36) at the upper end of that range.", "The rest of the states lies in shells that aren't named, such as most elements' outer s, or in no orbital, as between the atoms. At the Fermi level it is so large that the named shells are a poor description. Most metals' empty p shells aren't projected on, so their neighbours' counts and shares take in part of that weight."]}, "run_times": {"this_property": ["Our DFT code, r²SCAN single point with density of states, 2 runs (10 atoms, 324 k-points, 1,536-point k-mesh for the density of states): 27 to 28 s each on 16 vCPUs (AMD EPYC).", "Of these, the runs added for the analysis of the shells (methods run: r²SCAN) used 7.2 vCPU-minutes.", "Of these, the runs added for the analysis of the Fermi level (methods run: r²SCAN) used 7.5 vCPU-minutes.", "A calculation may also rest on runs that weren't added for it."]}}